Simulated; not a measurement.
{"formula": "Ge2SiS4", "space_group": "P2_1/c", "property": "spin–orbit splittings at the band edges", "method": {"name": "r²SCAN with spin–orbit coupling", "program": "dft", "known_error": "In our tests on 11 semiconductors with no atom heavier than tellurium, r²SCAN's split-off energies were typically 5% under the measured ones (in Carrier and Wei, arXiv:cond-mat/0403409), while its gaps are usually too narrow, and its spin splittings have had only one test against measurement (Sakano et al., arXiv:1205.3005)."}, "notes": ["The bands, and so the gap, were made self-consistent with spin–orbit coupling, with no atom moved.", "The crystal has an inversion, which with time reversal keeps every level twofold, so no band's spins are split.", "Coordinates of k are in the reciprocal axes of the conventional cell.", "The remaining notes are on the crystal's structure and ground state.", "The gap in r²SCAN+rVV10 is typically 20 to 30% too narrow, by our tests."], "structure": {"cell": {"a": 8.015, "b": 8.38, "c": 10.923, "beta": 117.37}, "sites": [["Ge", "4e", 0.0347, 0.1679, 0.2803], ["Ge", "4e", 0.4754, 0.747, 0.9026], ["Si", "4e", 0.1997, 0.7179, 0.5298], ["S", "4e", 0.0659, 0.1902, 0.6043], ["S", "4e", 0.1939, 0.6237, 0.7101], ["S", "4e", 0.2487, 0.5411, 0.4064], ["S", "4e", 0.4319, 0.6296, 0.0857]], "relaxed_in": "r²SCAN+rVV10", "starting_structure": "a guess, made by putting other elements into another crystal's structure, and relaxing or resizing it with learned potentials"}, "values": {"r²SCAN_gap_without_the_coupling_eV": 2.53, "r²SCAN_gap_with_the_coupling_eV": 2.53, "valence_top_at": "near k = (0.56, 0.04, −0.29)", "conduction_bottom_at": "near k = (0.1, 0, −0.06)", "valence_spin_splitting_meV": 0, "valence_spin_splitting_coefficient_α_eV_Å": 0, "conduction_spin_splitting_meV": 0, "conduction_spin_splitting_coefficient_α_eV_Å": 0}, "ground_state": {"method": "r²SCAN+rVV10", "program": "dft", "energy_above_hull_meV_per_atom": 56, "magnetic_order": "none"}, "notes_on_the_results": {"notes": ["Without the coupling, neither edge is a threefold level that lies clear of the other bands, so no split-off energy is given."]}, "run_times": {"this_property": ["r²SCAN single point (28 atoms, 16 k-points): 12 s on 4 vCPUs (AMD EPYC).", "r²SCAN single point (28 atoms, 60 k-points): 12 s on 16 vCPUs (AMD EPYC).", "r²SCAN single point with band energies, 3 runs (28 atoms, 16 k-points): from 14 s (bands at 34 k-points) to 20 s (bands at 50 k-points) on 16 vCPUs (AMD EPYC), summing to 51 s.", "r²SCAN+SOC single point with band energies (28 atoms, 16 k-points, with a search for the band edges over many further k-points): 31 s on 16 vCPUs (AMD EPYC).", "Together these used 26 vCPU-minutes."]}}